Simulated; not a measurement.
{"formula": "CaO2", "space_group": "I4/mmm", "property": "band gap", "method": {"name": "HSE06, without phonons or spin–orbit coupling, but for the values that name the coupling", "program": "dft"}, "notes": ["HSE06's band edges were sought on its k-mesh, at points where the ground state's bands lie at or near their edges, and where its own levels pointed to a narrower gap. So a place that symmetry doesn't fix is usually taken from those bands, and is only rough.", "Coordinates of k are in the reciprocal axes of the conventional cell.", "The remaining notes are on the crystal's structure and ground state.", "A real form can lie above another if it is made at high pressure or temperature. DFT can also misrank two forms, as r²SCAN puts rutile above anatase, and hcp Co above bcc."], "values": {"band_gap_eV": 5.04, "gap_type": "indirect, but nearly direct", "valence_top_at": "near k = (0.2, 0, 1)", "conduction_bottom_at": "zone-boundary point k = (0, 0, 1)", "least_direct_gap_eV": 5.05, "least_direct_gap_at": "zone-boundary point k = (0, 0, 1)", "band_gap_with_spin_orbit_eV": 5.03}, "structure": {"cell": {"a": 3.268, "c": 6.734}, "sites": [["Ca", "2a", 0, 0, 0], ["O", "4e", 0, 0, 0.389]], "relaxed_in": "r²SCAN", "starting_structure": "a calculated one from the Materials Project"}, "ground_state": {"method": "r²SCAN", "program": "dft", "energy_above_hull_meV_per_atom": 80, "band_gap_eV": 3.63, "magnetic_order": "none"}, "notes_on_the_results": {"notes": ["The gap with spin–orbit coupling is HSE06's, less the 0.01 eV that the coupling takes from the gap in r²SCAN on this structure.", "The remaining notes are on the crystal's structure and ground state.", "The crystal lies 80 meV per atom above another structure of this formula, one from OQMD in space group C2/c."], "on_the_method": {"known_error": "In our tests on crystals other than halides to which it gave 4 to 6 eV, HSE06 missed 14 measured band gaps by 0.4 eV on average, nearly always too narrow, and 28 edges of absorption by as much, either way."}}, "run_times": {"this_property": ["HSE06 single point with band energies (3 atoms, 128 k-points, bands at 3 k-points): 7 s on 16 vCPUs (Intel Xeon).", "r²SCAN+SOC single point with band energies (3 atoms, 245 k-points, with a search for the band edges): 8 s on 4 vCPUs (AMD EPYC).", "Together these used 2.4 vCPU-minutes.", "Of these, the runs added for a study of the band edges with spin–orbit coupling used 32 vCPU-seconds."]}}